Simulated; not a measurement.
{"formula": "LiGeBO4", "space_group": "I-4", "property": "point defect", "of": {"defect": "Ge on B's site"}, "method": {"name": "HSE06 supercell at one k-point, with the atoms held where r²SCAN left them after a search in PBEsol, and corrected for its size", "program": "VASP 6.6.1, with our DFT code for the band gap and the permittivities, and pydefect 0.10.1 for the correction"}, "notes": ["Charges from +1 to −1 were calculated, in a supercell of 91 atoms whose images lie 10.1 Å apart. There, at one mean-value k-point, away from Γ, VASP relaxed nine defect structures with PBEsol, and then, with r²SCAN, the best at each charge that the defect held. A relaxation stops, often at its first step in the second functional, once it is predicted to gain under 4 meV more in the first or 8 meV in the second, and that gain is counted. One that runs out of steps may have up to 50 meV left. The size correction (after Kumagai and Oba) uses a static permittivity of 6.0 to 6.9 by axis.", "Only the nearest neighbours are listed, so longer bonds may be left out.", "The remaining notes are on the crystal's structure and ground state.", "The gap in r²SCAN is typically 20 to 30% too narrow, by our tests."], "caution": "Some of these results are doubtful; see the notes after them.", "values": {"host_band_gap_eV": 6.79, "stable_charges": [1, -1], "transition_levels": [{"charges": "+1/-1", "above_valence_band_eV": 4.79, "below_conduction_band_eV": 1.99}]}, "structure": {"cell": {"a": 4.496, "c": 6.909}, "sites": [["Li", "2a", 0, 0, 0], ["Ge", "2b", 0, 0, 0.5], ["B", "2c", 0, 0.5, 0.25], ["O", "8g", 0.1706, 0.287, 0.3679]], "relaxed_in": "r²SCAN", "starting_structure": "a measured one from the Crystallography Open Database"}, "ground_state": {"method": "r²SCAN", "program": "our DFT code", "energy_above_hull_meV_per_atom": 0, "magnetic_order": "none"}, "notes_on_the_results": {"notes": ["VASP then ran HSE06 on three of the defect's structures and on the perfect cell, with the atoms held. Those are the states that were stable in r²SCAN or might become so, and the hybrid hasn't tested any other charge. The valence-band top is the perfect cell's highest level, moved by r²SCAN's step from its k-point to the true top, and the gap of 6.8 eV is HSE06's by our DFT code.", "As the Fermi level rises through the gap, the defect's charge goes from +1 to −1. (+1/−1) lies 4.79 eV above the valence-band top and 1.99 eV below the conduction-band bottom. It takes more than one electron at once (negative U), and there the charge 0 lies 0.76 eV higher.", "Counting from the valence-band top, the study from r²SCAN's energies, in the same gap, has (+1/−1) at 4.72 eV.", "At a charge of +1, it has 4 O at 1.75 Å, where B had 4 O at 1.47 Å. At a charge of −1, it has 4 O at 1.80 to 1.85 Å, where B had 4 O at 1.47 Å, and lies 0.3 Å off the site, and one O atom has moved 1.3 Å off its site.", "HSE06 often makes so wide a gap too narrow, by a few tenths of an eV or, in the widest, by over 2 eV, so levels may lie further from one edge or both than is given, and one just inside the true gap may be missed."], "on_the_method": {"known_error": "This sort of defect wasn't checked systematically, but donors' levels deeper than 0.1 eV were 0.3 eV from measured ones on average, and anion vacancies' 0.5 eV."}}, "run_times": {"this_property": ["Our DFT code, r²SCAN single point (7 atoms, 5×5×5 k-mesh): 3 s on 4 vCPUs (AMD EPYC 9R45).", "Our DFT code, HSE06 single point with band energies (7 atoms, 75 k-points, bands at 3 k-points): 15 s on 16 vCPUs (AMD EPYC).", "Our DFT code, r²SCAN single point with band energies (7 atoms, 245 k-points, bands at 4 k-points): 6 s on 4 vCPUs (AMD EPYC).", "Our DFT code, r²SCAN DFPT Γ-point phonons, permittivity and Born charges with their ground state (7 atoms, 5×5×5 k-mesh, further k-points of its own for the field's response): 13 s on 4 vCPUs (AMD EPYC 9R45).", "pydefect, finite-size charge corrections, 10 runs: 2 s each on 4 vCPUs (Intel Xeon), summing to 20 s.", "Its runs, timed or not, include those on the perfect crystal, and the semilocal search for the defect's structures."]}}